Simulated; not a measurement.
{"formula": "Pb2ZrTiO6", "space_group": "I4mm", "property": "spontaneous polarisation and its reversal", "method": {"name": "r²SCAN, by the Berry phase along a path from a relaxed non-polar structure, at 0 K", "program": "The DFT code, with our own scripts for that structure, the path, the branch and the barrier", "known_error": "In our tests on 22 ferroelectric phases, the polarisation at 0 K was typically 28% from the one measured at finite temperature and usually too high, by half or more in all five with barriers under 5 meV per atom. At worst it was 6.6 times the measured one in SrBi₂Ta₂O₉ and 3.5 times in Sn₂P₂S₆, or 1.9 and 2.3 times other published values, which we took up only after seeing those misses. No measurement tests the barrier or the field."}, "notes": ["The polarisation is the change from the reference, a non-polar structure halfway to the reversed crystal, on the one branch that the Berry phase follows over 6 points of a path from there to the crystal, which are interpolated and not relaxed. It is the charge that this route carries, and one that moves other atoms, or turns whole molecules, can give another size or the opposite sign.", "The reference was relaxed with its symmetry held, and is given with its own axes, origin and order of sites.", "The shifts of the crystal's sites run from the reference to the crystal, and are measured from the mean of the O atoms.", "The reference is the top of the path. Another route could be easier.", "The ideal field comes from the path's steepest slope of the energy against the polarisation, with the whole crystal turning over at once. Real crystals switch at far lower fields, by moving the walls between domains, if they don't break down first.", "Where a cation has a lone pair, as Pb, Bi and Sn can, r²SCAN can greatly overstate the polar distortion, as it did in PbTiO₃ and Sn₂P₂S₆.", "The values leave out spin–orbit coupling.", "The remaining notes are on the crystal's structure and ground state.", "The gap in r²SCAN is typically 20 to 30% too narrow, by our tests."], "caution": "Some of these results are doubtful; see the notes after them.", "values": {"spontaneous_polarisation_μC_per_cm2": 82.0, "switching_barrier_upper_bound_meV_per_atom": 24.1, "polar_well_depth_upper_bound_meV_per_atom": 24.1, "ideal_switching_field_upper_bound_MV_per_cm": 5.4, "its_components_along_the_axes_μC_per_cm2": {"c": 82.0}, "quanta_between_branches_μC_per_cm2": {"c": 99.4}, "shifts_along_the_polarisation_Å": {"Pb": 0.53, "Zr": 0.31, "Ti": 0.29, "O1": 0.07, "O2": 0.05, "O3": -0.03}, "reference_band_gap_eV": 2.75, "reference_energy_above_the_crystal_meV_per_atom": 24.1, "reference_structure": {"space_group": "Fm-3m", "cell": {"a": 8.086}, "sites": [["Pb", "8c", 0.25, 0.25, 0.25], ["Zr", "4a", 0, 0, 0], ["Ti", "4b", 0.5, 0.5, 0.5], ["O", "24e", 0.2577, 0, 0]]}}, "measured": ["Measured on PbZr0.5Ti0.5O3 (alloy): spontaneous polarisation 35.7 μC/cm² (MOD film on platinum, annealed at 700 C).", "Measured on PbZr0.5Ti0.5O3 (alloy): spontaneous polarisation 35.7 μC/cm² (film, on platinum, annealed at 700 C)."], "structure": {"cell": {"a": 5.679, "c": 8.428}, "sites": [["Pb", "4b", 0, 0.5, 0], ["Zr", "2a", 0, 0, 0.2235], ["Ti", "2a", 0, 0, 0.7208], ["O", "2a", 0, 0, 0.4527], ["O", "2a", 0, 0, 0.9351], ["O", "8c", 0.2427, 0.2427, 0.6829]], "relaxed_in": "r²SCAN", "starting_structure": "an ordered model of a disordered alloy, made by putting other elements into a structure from the Materials Project or the Crystallography Open Database and relaxing it with the learned potential PET-OMat"}, "ground_state": {"method": "r²SCAN", "program": "dft", "energy_above_hull_meV_per_atom": 31, "magnetic_order": "none"}, "notes_on_the_results": {"notes": ["The path has a gap at every point that was calculated.", "The search went on to far references, which take a large shear, or a shift of over 1.2 Å for some atom or 0.56 Å as a root mean square, but any that DFT was given couldn't be relaxed, or changed too far as it relaxed.", "The remaining notes are on the crystal's structure and ground state.", "Another structure of this formula, one from the Materials Project in space group P4mm, lies 10 meV per atom below the crystal."]}, "run_times": {"this_property": ["r²SCAN relaxation, 2 runs (10 atoms): 9 s (75 k-points, 6 steps) and 26 s (4×4×4 k-mesh, 17 steps) on 4 vCPUs (AMD EPYC).", "r²SCAN relaxation, 3 runs (10 atoms): from 5 s (7×7×7 k-mesh, 2 steps) to 15 s (648 k-points, 5 steps) on 16 vCPUs (AMD EPYC), summing to 34 s.", "r²SCAN single point with band energies, 2 runs (10 atoms, 75 k-points): 6 s (bands at 27 k-points) and 7 s (bands at 60 k-points) on 4 vCPUs (AMD EPYC).", "r²SCAN single point with Berry-phase polarisation, 6 runs (10 atoms, 5×5×5 k-mesh): 9 to 14 s each on 4 vCPUs (AMD EPYC), summing to 72 s.", "Together these used 17 vCPU-minutes."]}}